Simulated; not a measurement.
{"formula": "Eu2BiFeO7", "space_group": "Imma", "property": "magnetic ground state among collinear orders", "method": {"name": "r²SCAN+U (U = 2.5 eV on Fe)", "program": "dft", "known_error": "On oxides and halides with a U in our tests, it told rightly whether a magnet has a net moment or is an antiferromagnet in 158 of 184, missed measured ordered moments by 0.3 μB on average, and gave an order to 10 of 11 that really have none. Its competing phases and elements may have used any of our builds. Put on one zero, their energies agreed within 0.13 meV per atom in nine of ten, but about one magnetic run in fifty ended in another state."}, "notes": ["The moments are spins alone, and a site's is that within a sphere whose radius is about 0.4 of its atom's shortest bond.", "A label such as Eu1 counts that element's sites, in the structure's order.", "The values with spin–orbit coupling rest on a further run, with no atom moved and the spins started along c. All the others leave it out.", "The polarisation is averaged over about 0.1 eV.", "r²SCAN can make the volume of a compound of divalent Eu 5% too small. It also binds trivalent Eu too weakly, by about 0.6 eV for each Eu atom beyond its usual error, in our test against measurement."], "caution": "Some of these results are doubtful; see the notes after them.", "values": {"magnetic_order": "ferromagnetic", "kind_of_order_is_decided_in_this_method": false, "net_moment_μB_per_formula_unit": 17.0, "magnetisation_T": 1.36, "site_moments_μB": {"Eu1": 6.04, "Eu2": 6.06, "Fe": 3.94, "O1": -0.12, "O3": 0.09, "O4": 0.04}, "spin_polarisation_at_fermi_level_percent": 100, "whole_band_gap_of_the_insulating_spin_eV": 1.7, "with_spin_orbit": {"sizes_of_spin_moments_μB": {"Eu": 6.01, "Fe": 3.94}, "net_spin_moment_μB_per_formula_unit": 16.95}, "without_it_on_the_same_k_points": {"sizes_of_spin_moments_μB": {"Eu": 6.05, "Fe": 3.94}, "net_spin_moment_μB_per_formula_unit": 17.0}, "list_of_orders": [{"order": "parallel spins", "energy_meV_per_magnetic_atom": 0}, {"order": "spins opposed in all of the Fe–Fe pairs at 3.68 Å, none at 6.46 Å and none of the Eu1–Eu1 pairs at 3.76 Å", "energy_meV_per_magnetic_atom": 5.3}, {"order": "spins opposed in all of the Fe–Fe pairs at 3.68 Å, all at 6.46 Å and all of the Eu1–Eu1 pairs at 3.76 Å", "energy_meV_per_magnetic_atom": 5.7}, {"order": "Eu opposed to Fe", "energy_meV_per_magnetic_atom": 14.9}]}, "structure": {"cell": {"a": 7.367, "b": 7.516, "c": 10.51}, "sites": [["Eu", "4a", 0, 0, 0], ["Eu", "4c", 0.25, 0.25, 0.25], ["Bi", "4b", 0, 0, 0.5], ["Fe", "4d", 0.25, 0.25, 0.75], ["O", "4e", 0, 0.25, 0.1237], ["O", "4e", 0, 0.25, 0.4076], ["O", "4e", 0, 0.25, 0.8233], ["O", "16j", 0.2133, 0.0449, 0.6263]], "relaxed_in": "r²SCAN+U (U = 2.5 eV on Fe)", "starting_structure": "a guess, made by putting other elements into another crystal's structure, and relaxing or resizing it with learned potentials"}, "ground_state": {"method": "r²SCAN+U", "program": "dft", "energy_above_hull_meV_per_atom": 1}, "notes_on_the_results": {"notes": ["By their coarse meshes of k-points, the list's energies can be several meV off.", "Its Eu has a moment of about 6 μB, which marks it as trivalent, or nearly so. The real trivalent ion has no moment in its ground state, since its orbital moment, which is left out here, cancels its spin. r²SCAN+U also puts its one empty majority-spin 4f level at or just above the Fermi level, which closes any real gap or makes it far too narrow.", "The magnetic order is undecided, since the lowest states are too close to rank with confidence. One of them has opposed spins and no net moment, and the values are for another.", "This is the lowest state found from 19 collinear starts. The list's distances and energies, per Eu or Fe atom, are from rougher runs with fewer k-points, on the structure relaxed from parallel spins. With the two compared states relaxed and with the full k-points, the best other state lies 1.0 meV per Eu or Fe atom higher. The list leaves out further states, from +6.5 up.", "The electrons with a U may settle in several states, and this is the lowest that a search found in this cell.", "It is a half-metal, with its gap in the minority spin. r²SCAN puts europium's filled 4f states too high, which often closes a gap, and then makes its magnetic order and spin polarisation unreliable. In that functional the crystal's electrons nearly fill whole bands, so the real one may well be a semiconductor."]}}